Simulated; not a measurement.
{"formula": "ZnIn2SnP4", "space_group": "I-42m", "property": "point defect", "of": {"defect": "Mg on In's site"}, "method": {"name": "HSE06 supercell at one k-point, with the atoms held where r²SCAN left them after a search in PBEsol, and corrected for its size", "program": "VASP 6.6.1, with our DFT code for the band gap and the permittivities, and pydefect 0.10.1 for the correction", "known_error": "Only two deep acceptors' levels were checked, which were 0.06 and 0.13 eV deeper than measured."}, "notes": ["Charges from +1 to −1 were calculated, in a supercell of 48 atoms whose images lie 10.8 Å apart. There, at one mean-value k-point, away from Γ, VASP relaxed ten defect structures with PBEsol, and then, with r²SCAN, the best at each charge that the defect held. A relaxation stops, often at its first step in the second functional, once it is predicted to gain under 4 meV more in the first or 8 meV in the second, and that gain is counted. One that runs out of steps may have up to 50 meV left. The size correction (after Kumagai and Oba) uses a static permittivity of 12.8.", "Only the nearest neighbours are listed, so longer bonds may be left out.", "A shallow level's depth isn't the hybrid's own, since the model takes its mass and permittivity from the study in r²SCAN."], "structure": {"cell": {"a": 5.775, "c": 11.587}, "sites": [["Zn", "2a", 0, 0, 0], ["In", "4d", 0, 0.5, 0.25], ["Sn", "2b", 0, 0, 0.5], ["P", "8i", 0.2401, 0.2401, 0.1189]], "relaxed_in": "r²SCAN", "starting_structure": "a calculated one, made by putting other elements into a structure from the Materials Project or the Crystallography Open Database and relaxing it with the learned potential PET-OMat"}, "values": {"host_band_gap_eV": 1.46, "stable_charges": [0, -1], "transition_levels": [{"charges": "0/-1", "above_valence_band_eV": 0.03, "below_conduction_band_eV": 1.42, "kind": "shallow acceptor"}]}, "ground_state": {"method": "r²SCAN", "program": "our DFT code", "energy_above_hull_meV_per_atom": 8, "magnetic_order": "none"}, "notes_on_the_results": {"notes": ["VASP then ran HSE06 on two of the defect's structures and on the perfect cell, with the atoms held. Those are the states that were stable in r²SCAN or might become so, and the hybrid hasn't tested any other charge. The valence-band top is the perfect cell's highest level, moved by r²SCAN's step from its k-point to the true top, and the gap of 1.5 eV is HSE06's by our DFT code. These values leave out spin–orbit coupling, which narrows the ground state's gap by 0.03 eV.", "As the Fermi level rises through the gap, the defect's charge goes from 0 to −1. (0/−1) is shallow: no deeper state of its hole was found, and a hydrogen-like model with a calculated band mass of 0.41 free-electron masses binds it by roughly 0.034 eV. No positive state was found to be stable in the gap.", "Counting from the valence-band top, the study from r²SCAN's energies, in the same gap, has (0/−1) shallow, about 0.034 eV from the valence-band top by a hydrogen-like model.", "At a charge of −1, it has 4 P at 2.51 Å, where In had 4 P at 2.55 Å.", "The remaining notes are on the crystal's structure and ground state.", "At its size, the gap in r²SCAN is typically 20 to 40% too narrow, by our tests, and can be under half the real one."]}, "run_times": {"this_property": ["Our DFT code, r²SCAN single point (8 atoms, 75 k-points): 7 s on 4 vCPUs (AMD EPYC).", "Our DFT code, HSE06 single point with band energies (8 atoms, 75 k-points, bands at 3 k-points): 55 s on 16 vCPUs (AMD EPYC).", "Our DFT code, r²SCAN single point with band energies (8 atoms, 5×5×5 k-mesh, bands at 4 k-points): 8 s on 4 vCPUs (AMD EPYC).", "Our DFT code, r²SCAN DFPT Γ-point phonons, permittivity and Born charges with their ground state (8 atoms, 147 k-points, 8×8×8 k-mesh for the density and further k-points of its own for the field's response): 92 s on 16 vCPUs (AMD EPYC).", "pydefect, finite-size charge corrections, 10 runs: 2 to 3 s each on 4 vCPUs (AMD EPYC), summing to 29 s.", "Its runs, timed or not, include those on the perfect crystal, and the semilocal search for the defect's structures."]}}